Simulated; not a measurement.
{"molecule": "MoOCl2", "what": "The cross section and rate for the ionisation of dichlorooxomolybdenum by electrons, with its polarisability, in the gas", "formula": "Cl2MoO", "about": "Each species is calculated as one molecule in vacuum, in its lowest form found. Molecules are chosen to fill series, and some have never been made.", "series": ["The ions of MOCl2, in the gas", "The ions of MoCl2X (X doubly bound), in the gas", "The ions of Mo(O)X2, in the gas", "The ions of MoOₙCl2, in the gas", "The ions of MoOClₙ, in the gas"], "method": {"structure": "The lowest form found of the neutral, a triplet, from starts that the learned potential OrbMol-v2 proposed. It was relaxed in ωB97X-D3(BJ), in PySCF.", "cross_section": "The binary-encounter-Bethe (BEB) model of Kim and Rudd (Phys. Rev. A 50, 3954), a formula with no fitted constant, on the binding and kinetic energies of Hartree–Fock orbitals from PySCF 2.15.1. Those are in def2-TZVP. The level with the largest share (84%) of the orbital that ωB97X-D3(BJ)'s ion lacks is moved to ωB97M-V's vertical ionisation energy, as is any that lies above that, and the others keep Hartree–Fock's energies, which are often too deep. The rates depend strongly on those levels, so they're rougher than the peak. It's the total over all the ions that a collision gives, but leaves out excitation followed by autoionisation. Orbitals of like energies are listed together. Atoms beyond Ne have that basis uncontracted, and SBKJC core potentials, after Huo and Kim (Chem. Phys. Lett. 319, 576). Ionisation from those cores is left out.", "on_G₀W₀'s_levels": "The same sum, on ωB97X-D3(BJ)'s orbitals in that basis, with their binding energies from PySCF's G₀W₀ (density-fitted, by analytic continuation), and with no level moved. Each estimates a band of the photoelectron spectrum, without spin–orbit coupling, though beyond about 20 eV a real band often breaks up into satellites. Levels that DFT puts deeper than 40 eV only keep DFT's energies, and are marked so. A level's make-up is Löwdin's, in the free atoms' orbitals. Each spin has levels of its own, which only roughly stand for the ion's multiplets.", "dipole_and_polarisability": "ωB97M-V without its VV10 term, in PySCF, with all electrons in x2c-TZVPPall and diffuse functions. The polarisability is the electronic part alone, from the dipole in small static fields."}, "checks_against_measurements": ["On 1 measured peak cross section of a transition metal's compound, BEB on Hartree–Fock's levels is off by 0.30 Å² (2.0%), but that is too few to judge. BEB on G₀W₀'s levels is off by 9.7%.", "The rates, and the cross sections away from the peak, aren't checked.", "On 23 measured first photoelectron bands of transition metals' compounds (mostly closed shells), G₀W₀ is off by a mean of 0.25 eV (2.6%) and at most 0.7 eV, which passes the limit of 5% that was set beforehand. Their deeper levels aren't checked.", "On 16 measured polarisabilities (of hydrides, halides, three metallocenes and OsO4), ωB97M-V is off by a mean of 0.31 Å³ (3.6%), which passes the limit of 6% that was set beforehand, as do its trends. It had no case like this one, so this counts as unchecked."], "vertical_ionisation_energy_eV": {"ωB97M-V": 9.66, "PBE0-D3(BJ)": 9.53, "r²SCAN-D4": 9.23, "B2GP-PLYP-D3(BJ)": 9.29, "CCSD(T)": 9.41}, "Hartree–Fock_orbitals_[binding_eV,kinetic_eV,electrons]": [[11.4, 41.0, 1, "moved to the ionisation energy"], [12.0, 42.1, 1], [12.8, 24.8, 2], [13.1, 22.5, 2], [13.2, 25.8, 3], [13.5, 34.2, 1], [14.0, 31.5, 1], [14.7, 25.4, 1], [14.9, 44.9, 1], [15.4, 40.6, 1], [15.5, 33.5, 1], [16.5, 45.5, 1], [16.8, 62.3, 1], [17.3, 58.3, 2], [17.4, 67.4, 1], [29.5, 15.9, 4], [33.9, 81.6, 1], [36.1, 86.0, 1], [50.9, 51.0, 2], [54.2, 49.8, 1], [56.3, 49.8, 3], [83.7, 33.1, 1], [87.0, 32.7, 1], [561.9, 794.6, 2]], "BEB_cross_section_Å²": {"10 eV": 0.0202, "12 eV": 0.148, "15 eV": 1.06, "20 eV": 3.65, "30 eV": 7.22, "50 eV": 10.2, "70 eV": 11.0, "100 eV": 10.8, "200 eV": 8.76, "500 eV": 5.23, "1000 eV": 3.19}, "its_peak": {"eV": 78, "Å²": 11.0}, "BEB_rate_coefficient_for_Maxwellian_electrons_m³_per_s": {"kT = 2 eV": {"value": 1.6e-16, "with_the_methods'_highest_and_lowest_ionisation_energies": [1.6e-16, 1.8e-16]}, "kT = 3 eV": {"value": 1.6e-15, "with_the_methods'_highest_and_lowest_ionisation_energies": [1.6e-15, 1.7e-15]}, "kT = 5 eV": {"value": 1.2e-14, "with_the_methods'_highest_and_lowest_ionisation_energies": [1.2e-14, 1.3e-14]}, "kT = 10 eV": {"value": 7.1e-14, "with_the_methods'_highest_and_lowest_ionisation_energies": [7.1e-14, 7.2e-14]}}, "on_G₀W₀'s_levels": {"G₀W₀_levels_[binding_eV,kinetic_eV,electrons,make-up]": [[9.6, 48.1, 1, "54% Mo 4d, 45% Cl 3p"], [10.1, 44.4, 1, "64% Mo 4d"], [12.1, 25.4, 3, "93% Cl 3p"], [12.4, 28.3, 2, "86% Cl 3p"], [12.5, 24.0, 2, "90% Cl 3p"], [12.7, 35.8, 2, "72% Cl 3p, 26% O 2p"], [13.2, 31.8, 1, "55% Cl 3p, 44% Mo 4d"], [13.8, 26.3, 1, "81% Cl 3p"], [14.1, 30.0, 1, "70% Cl 3p, 22% Mo 4d"], [14.6, 55.6, 2, "68% O 2p, 30% Mo 4d"], [14.9, 63.0, 2, "58% O 2p, 26% Mo 4d"], [15.0, 48.2, 2, "48% O 2p, 32% Mo 4d"], [24.9, 16.2, 4, "91% Cl 3s"], [29.2, 85.1, 2, "80% O 2s"], [46.6, 50.6, 2, "98% Mo 4p", "DFT's"], [48.9, 49.9, 4, "96% Mo 4p", "DFT's"], [75.2, 33.1, 2, "97% Mo 4s", "DFT's"], [525.1, 793.8, 2, "100% O 1s", "DFT's"]], "BEB_cross_section_Å²": {"10 eV": 0.0224, "12 eV": 0.239, "15 eV": 1.72, "20 eV": 4.84, "30 eV": 8.86, "50 eV": 12.1, "70 eV": 12.8, "100 eV": 12.5, "200 eV": 9.97, "500 eV": 5.9, "1000 eV": 3.58}, "its_peak": {"eV": 74, "Å²": 12.8}, "BEB_rate_coefficient_for_Maxwellian_electrons_m³_per_s": {"kT = 2 eV": 2.5e-16, "kT = 3 eV": 2.3e-15, "kT = 5 eV": 1.6e-14, "kT = 10 eV": 8.8e-14}, "agreement": "Its first level, at 9.59 eV, is 1% below ωB97M-V's vertical ionisation energy. Its peak is 16% above that on Hartree–Fock's levels, and its rate at kT = 3 eV is 45% above theirs."}, "in_ωB97M-V": {"dipole_moment_D": 0.22, "mean_polarisability_Å³": 10.3}, "atoms_in_ωB97X-D3(BJ)_Å": "Mo 0.000 0.000 0.000; O 0.373 -1.594 0.082; Cl -2.047 0.654 -0.725; Cl 1.535 1.562 0.593", "run_times": ["ωB97X-D3(BJ) relaxations of a neutral species, with its vibrations, and its single points in four functionals and with spin–orbit coupling, and its ions at that structure, its Hartree–Fock orbitals and its dipole in small fields, in PySCF (4 atoms): 1,167 s on 4 vCPUs (AMD EPYC).", "ωB97X-D3(BJ) single points of a neutral and its cation, with the neutral's Hartree–Fock orbitals and G0W0 levels, in PySCF (4 atoms): 95 s on 4 vCPUs (Intel Xeon)."]}